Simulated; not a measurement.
{"formula": "Cu2InSnS4", "space_group": "I-42m", "property": "optical response and colour of a metal", "method": {"name": "r²SCAN", "program": "dft", "known_error": "In our tests on 21 metals, its reflectance near 633 nm missed the measured one by 4 percentage points in the median, but by 19 to 28 in copper, TiN and AuAl₂, and in an earlier test by 38 in VN."}, "notes": ["The spectrum is that of independent particles, without local fields or spin–orbit coupling. The free electrons' damping isn't calculated, but taken as 0.1 eV. The transitions between bands are smeared by 0.1 eV, and their lifetimes, which would smooth peaks and dips, are left out.", "A reflectance is a flat surface's at normal incidence, and the colour is that of its mirror reflection in daylight. They and ε are means over polarisations. The film is free-standing and has that mean ε, and the sunlight is AM1.5G. The sphere is far smaller than the wavelength, and a value for a range is a mean over photon energy. The dip is the lowest clear local minimum from 390 to 750 nm, and its place is only rough.", "r²SCAN puts the filled d bands of Cu too high, so any transitions from them begin too low, in a true metal by some tenths of an eV.", "The lowest plasmon is taken as the first energy at which ε₁ rises through zero with an ε₂ under 2, or under 5 if that zero is sharp. The strongest peak of energy loss can lie far higher."], "values": {"unscreened_plasma_energy_of_free_electrons_eV": 1.91, "least_unscreened_plasma_energy_over_polarisations_eV": 1.33, "polarisation_of_plasmon_and_onset": "across c", "lowest_plasmon_eV": 0.66, "interband_onset_eV": 0.9, "width_of_clear_window_above_plasmon_eV": 0.23, "reflectance_percent": {"450 nm": 26, "550 nm": 23, "633 nm": 19, "650 nm": 21}, "permittivity_at_633_nm": {"ε1": 4.3, "ε2": 3.5}, "dip_in_reflectance": {"wavelength_nm": 600, "reflectance_percent": 17}, "interband_ε2": {"0.5 eV": 0.0, "0.75 eV": 0.23, "1 eV": 2.5, "1.25 eV": 4.3, "1.5 eV": 7.2, "2 eV": 2.9, "3 eV": 3.6, "5 eV": 6.0}, "colour_CIELAB": {"L*": 54, "a*": -8, "b*": -6, "C*": 10}, "sunlight_absorbed_by_an_opaque_piece_percent": 73, "daylight_through_a_10_nm_film_percent": 71, "width_of_hyperbolic_range_eV": 0.17, "absorption_of_a_small_sphere_in_water_um2_per_um3": {"400 to 700 nm": 8.0, "700 to 1350 nm": 5.0}, "mean_interband_ε2_from_800_to_2500_nm": 2.7}, "structure": {"cell": {"a": 5.685, "c": 10.924}, "sites": [["Cu", "4d", 0, 0.5, 0.25], ["In", "2a", 0, 0, 0], ["Sn", "2b", 0, 0, 0.5], ["S", "8i", 0.2402, 0.2402, 0.1439]], "relaxed_in": "r²SCAN", "starting_structure": "a calculated one from the Alexandria database"}, "ground_state": {"method": "r²SCAN", "program": "dft", "energy_above_hull_meV_per_atom": 94, "magnetic_order": "none"}, "notes_on_the_results": {"notes": ["The free electrons' plasma energy is 1.91 eV (2.1 across c and 1.3 along c). The plasmon is given for light polarised across c, where the crystal conducts best. With the transitions between bands, the lowest plasmon lies at 0.66 eV, where that polarisation's ε₁ rises through zero and ε₂, with the free electrons' part, is 1.6. By axis, the lowest plasmons are: 0.66 eV across c and none under 8 eV (a zero at 0.39 eV is too damped) along c.", "Up to 8 eV, the mean ε₂ of the transitions between bands has 5 peaks, of which the lowest in energy and the most prominent are 9.3 at 1.6 eV, 9.4 at 4.0 eV, 8.7 at 5.8 eV and 7.6 at 6.9 eV. For light polarised across c, the ε₂ of the transitions between bands first reaches 1 at 0.90 eV. It stays under 1 from the plasmon up to 0.90 eV, which is a clear window of 0.23 eV.", "At 633 nm, depending on the polarisation, it reflects 18% across c and 22% along c, a contrast of 5 points by the unrounded values.", "Between 0.5 and 5 eV, a small sphere of it in water absorbs with its most prominent peak at 0.58 eV, where its cross-section for each volume is 18 μm² per μm³ and ε is −3.4 + 2.3i for the polarisation that absorbs most. By 5 eV that cross-section has risen further, to 30. The sphere's plasmon needs ε₁ near −3.5 and a small ε₂.", "From 0.44 eV to 0.61 eV the crystal is hyperbolic: ε₁ is negative for one polarisation and positive for another, and in both larger in size than ε₂. The loss matters least at 0.48 eV, where ε is −9.4 + 4.0i across c and 4.0 + 1.5i along c. Its lower end is set by the positive ε₁, and just beyond it ε is 2.1 + 2.1i along c. Its upper end is set by the negative ε₁, and just beyond it ε is −1.6 + 1.9i across c."]}, "run_times": {"this_property": ["r²SCAN single point with independent-particle optics (8 atoms, 392 k-points, 196-point k-mesh for the optics, 96 bands, k·p interpolation between the k-points): 74 s on 4 vCPUs (Intel Xeon)."]}}